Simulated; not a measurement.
{"formula": "Ca2HfO4", "space_group": "Pbam", "property": "elastic stiffness", "method": {"name": "r²SCAN, from the stresses under strains of about 1% with the atoms relaxed, at 0 K", "program": "dft", "known_error": "In our tests of r²SCAN on semiconductors and insulators without moments, the bulk modulus was typically 6% from the measured one (167 crystals), and the shear modulus 4%, mostly too high (57)."}, "notes": ["The constants are the independent ones, in Voigt's notation, with x along a and y in the plane of a and b.", "The first three moduli are a polycrystal's, as Hill's means of Reuss's and Voigt's bounds, and they give the sound speeds and the Debye temperature. The hydrostatic bulk modulus is a single crystal's, in the limit of zero pressure. The minimum conductivity is Cahill's estimate of what vibrations alone would carry in the same solid fully disordered, at high temperature, and isn't the crystal's.", "An elastically stable crystal can still have unstable vibrations.", "The values leave out spin–orbit coupling.", "The remaining notes are on the crystal's structure and ground state.", "The gap in r²SCAN is typically 20 to 30% too narrow, by our tests."], "caution": "The crystal's structure or ground state is in some doubt; see the notes after the results.", "structure": {"cell": {"a": 5.709, "b": 9.847, "c": 3.263}, "sites": [["Ca", "4g", 0.0669, 0.3195, 0], ["Hf", "2b", 0, 0, 0.5], ["O", "4g", 0.2278, 0.0445, 0], ["O", "4h", 0.138, 0.8066, 0.5]], "relaxed_in": "r²SCAN", "starting_structure": "a calculated one from the Materials Project"}, "values": {"bulk_modulus_GPa": 136, "shear_modulus_GPa": 75.9, "young_modulus_GPa": 192, "poisson_ratio": 0.27, "elastically_stable": true, "elastic_constants_GPa": {"C11": 268, "C12": 90.0, "C13": 63.8, "C22": 185, "C23": 89.6, "C33": 305, "C44": 91.6, "C55": 51.2, "C66": 81.5}, "density_g_per_cm3": 5.84, "hydrostatic_bulk_modulus_GPa": 135, "bulk_modulus_bounds_GPa": [135, 138], "shear_modulus_bounds_GPa": [72.6, 79.2], "universal_anisotropy_index": 0.48, "bulk_over_shear_modulus": 1.8, "young_moduli_along_x_y_z_GPa": [222, 139, 260], "linear_compressibilities_along_x_y_z_per_TPa": [2.13, 3.5, 1.8], "longitudinal_sound_speed_km_per_s": 6.38, "transverse_sound_speed_km_per_s": 3.6, "mean_sound_speed_km_per_s": 4.01, "debye_temperature_K": 506, "minimum_lattice_thermal_conductivity_W_per_m_K": 1.4}, "ground_state": {"method": "r²SCAN", "program": "dft", "energy_above_hull_meV_per_atom": 3, "magnetic_order": "none"}, "notes_on_the_results": {"notes": ["The remaining notes are on the crystal's structure and ground state.", "Learned potentials relaxed some other structures of this formula and put them higher, and DFT didn't calculate them, so one may still be lower."]}, "run_times": {"this_property": ["r²SCAN relaxation in a fixed cell for the elastic constants, 7 runs (14 atoms, 135 k-points): from 12 s (4 steps) to 34 s (5 steps) on 16 vCPUs, summing to 2.5 min."]}}